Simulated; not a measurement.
{"formula": "Ba2PdPtO6", "space_group": "P-3m1", "property": "large polarons", "method": {"name": "r²SCAN, by Fröhlich's model and Feynman's solution of it, from the band masses, the Born charges and the vibrations at Γ", "program": "dft", "known_error": "In our tests on six simple semiconductors and halides, the electrons' coupling lay within 20% of the value that follows from measurements in five (listed by Devreese, arXiv:cond-mat/0004497) and was half of it in CuCl (whose measured phonon we took from memory), and holes, edges of d or f bands and compounds of Pb, Bi or Po weren't tested."}, "notes": ["The values leave out spin–orbit coupling.", "The remaining notes are on the crystal's structure and ground state.", "In our tests on compounds of Rh, Ir, Pd, Pt or Au with oxygen or a halogen, the gap in r²SCAN was typically 30 to 50% narrower than HSE06's, which may itself be too wide."], "values": {"electron_frohlich_coupling": null, "electron_polaron_binding_meV": null, "electron_polaron_mass_m_e": null, "hole_frohlich_coupling": null, "hole_polaron_binding_meV": null, "hole_polaron_mass_m_e": null, "mean_longitudinal_polar_phonon_meV": null}, "structure": {"cell": {"a": 5.691, "c": 5.366}, "sites": [["Ba", "2d", "1/3", "2/3", 0.2423], ["Pd", "1a", 0, 0, 0], ["Pt", "1b", 0, 0, 0.5], ["O", "6i", 0.1537, 0.8463, 0.7517]], "relaxed_in": "r²SCAN", "starting_structure": "a calculated one from the Alexandria database"}, "ground_state": {"method": "r²SCAN", "program": "dft", "energy_above_hull_meV_per_atom": 32, "magnetic_order": "none"}, "notes_on_the_results": {"notes": ["A vibration at Γ is imaginary, at 54i cm⁻¹, so the crystal would distort. That vibration's kinetic energy is 59% Ba, 19% Pt, 11% O and 11% Pd. The model can't be solved with that vibration. ε∞, which doesn't depend on the vibrations, is 5.11."]}, "run_times": {"this_property": ["r²SCAN DFPT Γ-point phonons, permittivity and Born charges with their ground state (10 atoms, 5×5×5 k-mesh, further k-points of its own for the field's response): 17 s on 16 vCPUs (Intel Xeon).", "r²SCAN single point with band energies, 4 runs (10 atoms, 80 k-points): from 11 s (bands at 26 k-points) to 24 s (bands at 98 k-points) on 4 vCPUs, summing to 70 s.", "Together these used 9.2 vCPU-minutes."]}}